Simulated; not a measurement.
{"formula": "OsCl2F2", "space_group": "Cmmm", "property": "magnetocrystalline anisotropy and orbital moments", "method": {"name": "r²SCAN with spin–orbit coupling, in the projected form, by second variation, and then self-consistently", "program": "dft", "known_error": "Our tests hardly cover such a crystal, and so don't give its error. r²SCAN has no unique form for spins that can tilt. On 60 random magnets with small cells, in the DFT code but with older PAW data and coarser k-meshes, the spin–orbit part in its multicollinear form, which we trust less, differed from the projected form's by a median of 21%, and had the other sign for 6."}, "notes": ["In the calculated order, spins are opposed in all of the Os–Os pairs at 3.55 Å and in none at 4.97 Å. The real crystal's pattern can be another.", "With 4d and 5d ions we have set three insulators against measurements, whose sizes are uncertain by a factor of two or three. For SrRu₂O₆ and NaOsO₃ r²SCAN gave the measured easy axis, but a smaller size, by up to about five times, or fifteen with canting left out. For (NH₄)₂ReF₆, with rubidium standing in for its ammonium, it gave about twice the size that a powder's susceptibility suggests, and the other sign.", "The anisotropy is for 0 K, and includes the dipolar energy. We haven't tested the orbital moments against measurements.", "The remaining notes are on the crystal's structure and ground state.", "Without a U, the gap in r²SCAN+rVV10 of a compound with moments on an open d shell can be several times too narrow.", "The magnetic orders were compared without spin–orbit coupling, which is strong on Os, and can change which is lowest.", "r²SCAN+rVV10 can choose the wrong magnetic order, or give one to a crystal that really has none."], "caution": "The crystal's structure or ground state is in some doubt; see the notes after the results.", "structure": {"cell": {"a": 7.301, "b": 6.735, "c": 3.548}, "sites": [["Os", "2a", 0, 0, 0], ["Cl", "4j", 0, 0.2304, 0.5], ["F", "4g", 0.2583, 0, 0]], "relaxed_in": "r²SCAN+rVV10", "starting_structure": "a calculated one, made by putting other elements into a structure from the Materials Project or the Crystallography Open Database and relaxing it with the learned potential PET-OMat"}, "values": {"anisotropy_constant_MJ_per_m3": 4.37, "anisotropy_energy_meV_per_magnetic_atom": 2.4, "easy_axis": "c", "hard_axis": "a", "direction_is_clear_of_the_known_error": null, "orbital_moments_μB": {"spins along c": {"Os": 0.049, "F": 0.019}, "spins along b": {"Os": 0.014, "F": 0.02}}}, "ground_state": {"method": "r²SCAN+rVV10", "program": "dft", "energy_above_hull_meV_per_atom": 0, "magnetic_order": "antiferromagnetic"}, "notes_on_the_results": {"notes": ["These values may be far off, even in sign, since it is an insulator whose Os has 3 of one spin's d orbitals, and 1 of the other's, over 80% full. If its 4d or 5d ion has four d electrons, as its orbitals' occupations suggest, spin–orbit coupling may really cancel the moment.", "Spin–orbit coupling is added to the collinear state by second variation, and then self-consistently. In r²SCAN the spin moments within atomic spheres are Os ±0.90, F ±0.17 μB. Without spin–orbit coupling, and on a rough k-mesh, the gap is about 1.5 eV. With the coupling, the narrowest in the self-consistent runs is 1.10 eV.", "The easiest direction comes out as c. Spins along b cost 2.38 meV per magnetic atom more, and along a, the hardest, 50.70. The barrier between the first two is K = 4.37 MJ/m³.", "In meV per magnetic atom, the energy along b less that along c is made of +2.49 from spin–orbit coupling in second variation, −0.10 from making it self-consistent and −0.01 from the dipolar fields between the atoms (without a sample's shape). Half the change in each element's spin–orbit energy is Os +2.31, Cl +0.00, F −0.02. That splits what two elements cause together equally between them, and would add up to the first part if second order were exact.", "Orbital moments are means over a site's atoms, projected on orthogonalised (Löwdin) atomic orbitals, in second variation, and positive where parallel to the atom's spin.", "The dipolar part is summed over the spin density of the run without spin–orbit coupling. It leaves out each atom's field on itself, taking an atom to be all the points that lie nearest to it.", "In its projected form, r²SCAN sees the spin density only along the direction that is being tested, so a tilt of the spins away from that direction has no exchange field.", "The finest k-mesh has 512 points, with a smearing of 0.05 eV. The directions are compared by their free energies at that smearing. The PAW data and the cutoff, of 627 eV, are the defaults of the DFT code.", "The remaining notes are on the crystal's structure and ground state.", "The crystal's relaxation moved far from the starting structure.", "By the formula's charges, its Os has four 5d electrons, and in an octahedron spin–orbit coupling usually leaves such an ion with no moment (J = 0). So the real crystal may well have no moments on Os, and no order of them. In our tests K₂OsBr₆ and Ba₂YIrO₆ kept their moments even with the coupling, though both are really non-magnetic (Warzanowski et al., doi:10.1103/PhysRevB.108.125120, 2023; and Hammerath et al., arXiv:1707.06027, 2017)."]}, "run_times": {"this_property": ["r²SCAN single point (10 atoms, 64 k-points, spin-polarised): 10 s on 8 vCPUs (Intel Xeon).", "NumPy and SciPy, dipolar sum over the spin density: 6 s on 8 vCPUs (Intel Xeon).", "r²SCAN single point with force-theorem magnetic anisotropy, continued from the converged state, 2 runs (10 atoms, 64 k-points, spin-polarised): 25 s and 69 s (512-point k-mesh for the non-self-consistent bands) on 8 vCPUs (Intel Xeon).", "r²SCAN+SOC single point, 3 runs (10 atoms, 512 k-points, non-collinear): 72 to 84 s each on 8 vCPUs (Intel Xeon), summing to 3.8 min.", "Together these used 45 vCPU-minutes."]}}